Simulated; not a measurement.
{"formula": "LaAg2InF8", "space_group": "P2/m", "property": "infrared spectrum", "method": {"name": "r²SCAN, from the harmonic vibrations at Γ and the Born charges", "program": "dft", "known_error": "In our tests of r²SCAN on 200 measured infrared and Raman lines of 41 crystals, half of the frequencies were within 1.6% and nine in ten within 7%, soft ones worst, but no intensity was compared with a measurement."}, "notes": ["By symmetry, the optical modes are 8Ag + 7Bg, seen in Raman spectra alone; and 7Au + 11Bu, seen in infrared spectra alone.", "Only a few kinds of bond are examined in naming a mode's motion, so it may also stretch others.", "The lines are at their harmonic, transverse frequencies, and a negative one is imaginary. Stability away from Γ wasn't calculated. Intensities are areas, averaged over directions and for a mole of the formula as it's written. A relative one has the largest as 100, and is null where symmetry forbids the line. Brackets give the direction of the field that is absorbed. Only the main shares of the kinetic energy are given.", "The remaining notes are on the crystal's structure and ground state.", "r²SCAN puts Cu's and Ag's filled d levels too high, so such a compound's gap is typically 1 to 2 eV too narrow, and can close."], "values": {"infrared_active_lines": 18, "strongest_line_cm-1": 270, "its_intensity_km_per_mol": 575, "total_intensity_km_per_mol": 2812, "highest_polar_longitudinal_frequency_cm-1": 434, "lines": [{"frequency_cm-1": -24, "symmetry": "Bu (⊥ b)", "relative_intensity": 14, "raman_active": false, "kinetic_energy": "F 55%, In 34%"}, {"frequency_cm-1": 60, "symmetry": "Bg", "relative_intensity": null, "raman_active": true, "kinetic_energy": "Ag 99%"}, {"frequency_cm-1": 70, "symmetry": "Bu (⊥ b)", "relative_intensity": 0, "raman_active": false, "kinetic_energy": "Ag 45%, La 31%"}, {"frequency_cm-1": 73, "symmetry": "Bu (⊥ b)", "relative_intensity": 0, "raman_active": false, "kinetic_energy": "La 48%, In 25%, F 21%"}, {"frequency_cm-1": 81, "symmetry": "Au (∥ b)", "relative_intensity": 1, "raman_active": false, "kinetic_energy": "Ag 63%, La 19%"}, {"frequency_cm-1": 81, "symmetry": "Ag", "relative_intensity": null, "raman_active": true, "kinetic_energy": "F 63%, Ag 37%"}, {"frequency_cm-1": 94, "symmetry": "Ag", "relative_intensity": null, "raman_active": true, "kinetic_energy": "Ag 62%, F 38%"}, {"frequency_cm-1": 96, "symmetry": "Bu (⊥ b)", "relative_intensity": 23, "raman_active": false, "kinetic_energy": "F 52%, In 20%, Ag 15%"}, {"frequency_cm-1": 100, "symmetry": "Bg", "relative_intensity": null, "raman_active": true, "kinetic_energy": "Ag 95%"}, {"frequency_cm-1": 125, "symmetry": "Bg", "relative_intensity": null, "raman_active": true, "kinetic_energy": "F 98%"}, {"frequency_cm-1": 146, "symmetry": "Bu (⊥ b)", "relative_intensity": 25, "raman_active": false, "kinetic_energy": "Ag 60%, F 24%"}, {"frequency_cm-1": 180, "symmetry": "Au (∥ b)", "relative_intensity": 4, "raman_active": false, "kinetic_energy": "F 37%, La 33%, In 30%"}, {"frequency_cm-1": 184, "symmetry": "Bg", "relative_intensity": null, "raman_active": true, "kinetic_energy": "F 100%"}, {"frequency_cm-1": 186, "symmetry": "Au (∥ b)", "relative_intensity": 44, "raman_active": false, "kinetic_energy": "F 85%"}, {"frequency_cm-1": 197, "symmetry": "Bu (⊥ b)", "relative_intensity": 47, "raman_active": false, "kinetic_energy": "F 86%"}, {"frequency_cm-1": 199, "symmetry": "Au (∥ b)", "relative_intensity": 56, "raman_active": false, "kinetic_energy": "F 87%"}, {"frequency_cm-1": 219, "symmetry": "Bg", "relative_intensity": null, "raman_active": true, "kinetic_energy": "F 98%"}, {"frequency_cm-1": 220, "symmetry": "Bu (⊥ b)", "relative_intensity": 39, "raman_active": false, "kinetic_energy": "F 67%, La 17%, In 16%"}, {"frequency_cm-1": 241, "symmetry": "Bg", "relative_intensity": null, "raman_active": true, "kinetic_energy": "F 98%"}, {"frequency_cm-1": 270, "symmetry": "Bu (⊥ b)", "relative_intensity": 100, "raman_active": false, "kinetic_energy": "F 63%, In 18%, La 18%"}, {"frequency_cm-1": 273, "symmetry": "Au (∥ b)", "relative_intensity": 32, "raman_active": false, "kinetic_energy": "F 80%, In 19%"}, {"frequency_cm-1": 284, "symmetry": "Bu (⊥ b)", "relative_intensity": 38, "raman_active": false, "kinetic_energy": "F 85%"}, {"frequency_cm-1": 285, "symmetry": "Ag", "relative_intensity": null, "raman_active": true, "kinetic_energy": "F 100%"}, {"frequency_cm-1": 305, "symmetry": "Bu (⊥ b)", "relative_intensity": 3, "raman_active": false, "kinetic_energy": "F 97%", "motion": "stretches In–F"}, {"frequency_cm-1": 305, "symmetry": "Ag", "relative_intensity": null, "raman_active": true, "kinetic_energy": "F 100%"}, {"frequency_cm-1": 312, "symmetry": "Ag", "relative_intensity": null, "raman_active": true, "kinetic_energy": "F 100%"}, {"frequency_cm-1": 316, "symmetry": "Bg", "relative_intensity": null, "raman_active": true, "kinetic_energy": "F 100%"}, {"frequency_cm-1": 342, "symmetry": "Au (∥ b)", "relative_intensity": 17, "raman_active": false, "kinetic_energy": "F 93%"}, {"frequency_cm-1": 359, "symmetry": "Ag", "relative_intensity": null, "raman_active": true, "kinetic_energy": "F 100%"}, {"frequency_cm-1": 364, "symmetry": "Bu (⊥ b)", "relative_intensity": 28, "raman_active": false, "kinetic_energy": "F 91%", "motion": "stretches In–F"}, {"frequency_cm-1": 388, "symmetry": "Au (∥ b)", "relative_intensity": 16, "raman_active": false, "kinetic_energy": "F 87%", "motion": "stretches In–F"}, {"frequency_cm-1": 394, "symmetry": "Ag", "relative_intensity": null, "raman_active": true, "kinetic_energy": "F 100%"}, {"frequency_cm-1": 434, "symmetry": "Ag", "relative_intensity": null, "raman_active": true, "kinetic_energy": "F 100%", "motion": "stretches In–F"}]}, "structure": {"cell": {"a": 3.922, "b": 7.697, "c": 5.825, "beta": 91.8}, "sites": [["Ag", "2i", 0, 0.2724, 0], ["La", "1g", 0.5, 0, 0.5], ["In", "1h", 0.5, 0.5, 0.5], ["F", "2m", 0.0046, 0, 0.7367], ["F", "2n", 0.0265, 0.5, 0.2951], ["F", "4o", 0.4772, 0.2721, 0.7172]], "relaxed_in": "r²SCAN", "starting_structure": "a calculated one from the Alexandria database"}, "ground_state": {"method": "r²SCAN", "program": "dft", "energy_above_hull_meV_per_atom": 71, "magnetic_order": "none"}, "notes_on_the_results": {"notes": ["The Born charges, as means over directions and each element's atoms, are 1.39 for Ag, 4.01 for La, 3.39 for In and −1.27 for F. A line's dipole needn't follow from the mean Born charges, since their principal values run from −1.75 to −0.99 for F."]}, "run_times": {"this_property": ["r²SCAN DFPT Γ-point phonons, permittivity and Born charges with their ground state (12 atoms, 84 k-points, further k-points of its own for the field's response): 64 s on 16 vCPUs (Intel Xeon)."]}}